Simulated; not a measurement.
{"formula": "Lu2RhIr", "space_group": "Fm-3m", "property": "Mössbauer parameters", "of": {"nucleus": "193Ir"}, "method": {"name": "r²SCAN", "program": "dft", "known_error": "In our tests its isomer shifts missed 7 measured ones by 0.12 mm/s on average, of a range of 2.5, but none was in an alloy."}, "notes": ["The parameters are for atoms at rest. They are calculated with harder PAW data than usual. Velocities are for the γ ray of 73 keV.", "The isomer shift is against Ir metal, from the density at the nucleus by a straight line that is fitted to the measured shifts of 7 sites. So few sites make the known error itself unsure, and five of them are complex ions, which we calculated in salts of our own choice.", "The values leave out spin–orbit coupling."], "values": {"sites": {"Ir": {"isomer_shift_mm_per_s": 1.5, "quadrupole_splitting_mm_per_s": 0}}}, "structure": {"cell": {"a": 6.667}, "sites": [["Lu", "8c", 0.25, 0.25, 0.25], ["Rh", "4a", 0, 0, 0], ["Ir", "4b", 0.5, 0.5, 0.5]], "relaxed_in": "r²SCAN", "starting_structure": "a calculated one from the Materials Project"}, "ground_state": {"method": "r²SCAN", "program": "dft", "energy_above_hull_meV_per_atom": 0, "magnetic_order": "none"}, "notes_on_the_results": {"notes": ["By Löwdin's projections, Ir's d orbitals hold 8.08 electrons. These counts move charge from anions to cations, so they compare only between sites with like neighbours, and to about 0.03 electron."]}, "run_times": {"this_property": ["r²SCAN single point with electric field gradients, 2 runs (4 atoms, 800 eV cutoff): 49 s (17×17×17 k-mesh) and 1.9 min (24×24×24 k-mesh) on 4 vCPUs (Intel Xeon).", "r²SCAN single point (4 atoms, 14×14×14 k-mesh): 17 s on 4 vCPUs (Intel Xeon).", "Together these used 12 vCPU-minutes."]}}